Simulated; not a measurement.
{"formula": "La4SnCSb", "space_group": "Cmcm", "property": "orbital make-up of the electronic states", "method": {"name": "r²SCAN, with Löwdin's projections of the states", "program": "our DFT code", "known_error": "In our tests on 61 crystals, our DFT code and VASP agreed within 0.05 eV on a centre and 1 point on a share nine times in ten, but another choice of orbitals often changes a share by 10 to 60% of itself, and typically moves a centre by 0.1 eV, or by 0.3 for an early metal's d and 0.7 for a metal's p."}, "notes": ["Our DFT code projects the states on free atoms' orbitals, made orthogonal by Löwdin's method, and our own script averages over energy, so counts and shares are approximate.", "A shell's centre is the mean energy of the middle 80% of its filled states, over all its element's atoms, and its marks are the means around their 10% and 90% points. Its count includes its share of the bonds, so a formally empty shell has one too.", "Energies are from the Fermi level, and states are counted down to −12 eV, or −17 for La 5d, Sn 5s, Sn 5p, C 2p, Sb 5s and Sb 5p. A shell may have gaps between its marks, so its centre is a mean and needn't be a level. Weight in a distant band can pull a mark far out, and the centre too.", "Densities of states are of both spins, and are converged to about 5%, except beside narrow peaks and in dips. Those at the Fermi level are averaged over about 0.1 eV, so beside a steep edge they take in its tail.", "The rest of the states lies in shells that aren't named, such as most elements' outer s, or in no orbital, as between the atoms. Most metals' empty p shells aren't projected on, so their neighbours' counts and shares take in part of that weight.", "The d shell of La is wide enough to take in part of the neighbours' states, so its weight in the filled states and at the Fermi level can be too high.", "The f shell of La is empty in the free atom, so its count is mixed in from other states, and its weight in the filled states and at the Fermi level depends much on the projection.", "These states are calculated without spin–orbit coupling, which would split Sb 5p and Sn 5p."], "caution": "The crystal's structure or ground state is in some doubt; see the notes after the results.", "structure": {"cell": {"a": 7.157, "b": 17.133, "c": 7.15}, "sites": [["La", "4c", 0, 0.0788, 0.25], ["La", "4c", 0, 0.413, 0.25], ["La", "8d", 0.25, 0.25, 0], ["Sn", "4c", 0, 0.8896, 0.25], ["C", "4c", 0, 0.2719, 0.25], ["Sb", "4c", 0, 0.612, 0.25]], "relaxed_in": "r²SCAN", "starting_structure": "a calculated one from the Alexandria database"}, "values": {"filled_shells": {"La 5d": {"electrons_per_atom": 1.9, "centre_eV": null, "lower_mark_eV": null, "upper_mark_eV": -0.6}, "La 4f": {"electrons_per_atom": 0.2, "centre_eV": -1.63, "lower_mark_eV": -4.5, "upper_mark_eV": -0.4}, "Sn 5s": {"electrons_per_atom": 1.4, "centre_eV": -7.01, "lower_mark_eV": -7.3, "upper_mark_eV": -6.6}, "Sn 5p": {"electrons_per_atom": 3.1, "centre_eV": -1.61, "lower_mark_eV": -2.6, "upper_mark_eV": -0.9}, "C 2p": {"electrons_per_atom": 3.0, "centre_eV": -2.06, "lower_mark_eV": -3.2, "upper_mark_eV": -0.9}, "Sb 5s": {"electrons_per_atom": 1.6, "centre_eV": -9.36, "lower_mark_eV": -9.6, "upper_mark_eV": -9.0}, "Sb 5p": {"electrons_per_atom": 3.8, "centre_eV": -2.59, "lower_mark_eV": -3.3, "upper_mark_eV": -1.8}}, "states_at_the_fermi_level_per_eV_per_atom": 0.52, "mean_states_per_eV_per_atom_in_ranges_from_the_fermi_level": {"−1.5 to 0 eV": 0.5, "−0.3 to 0 eV": 0.39, "0 to 0.3 eV": 0.79, "0 to 1.5 eV": 1.97}, "shares_at_the_fermi_level_percent": {"La 5d": 78, "La 4f": 9, "Sn 5p": 4, "C 2p": 2, "Sb 5p": 2, "the rest": 4}, "states_at_the_fermi_level_per_eV_per_atom_of_its_element": {"La 5d": 0.71, "La 4f": 0.082, "Sn 5s": 0.007, "Sn 5p": 0.15, "C 2p": 0.088, "Sb 5s": 0.006, "Sb 5p": 0.061}}, "ground_state": {"method": "r²SCAN", "program": "our DFT code", "energy_above_hull_meV_per_atom": 54, "magnetic_order": "ferromagnetic"}, "notes_on_the_results": {"notes": ["Part of La 5d lies far down, among the s bands, which pull its lower mark down to −7.0 eV, and can pull its centre too, which comes out at −2.32 eV, so neither is given as a value.", "Within 1.5 eV of the Fermi level the density of states, per eV and atom and averaged over about 0.1 eV, is highest (5.86) at +1.40 eV. Within 1.5 eV of the Fermi level it is lowest (0.054) at −0.55 eV.", "The remaining notes are on the crystal's structure and ground state.", "DFT often gives a metal weak moments that the real one lacks, so this one's may not be real."]}, "run_times": {"this_property": ["Our DFT code, r²SCAN single point with density of states (14 atoms, 180 k-points, 900-point k-mesh for the density of states, spin-polarised): 3.7 min on 16 vCPUs (Intel Xeon)."]}}